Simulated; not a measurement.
{"property": "formation energy and charge levels of a defect in a 2D semiconductor or insulator", "host": "monolayer WS₂ (2H) under 4% biaxial tension", "formula": "WS2", "defect": "vanadium (V) on a site of W", "symbol": "V_W", "series": ["Atoms on a site of W, in monolayer WS₂ under 4% biaxial tension, with what is put in changing", "V_W in monolayer WS₂, with the biaxial strain changing"], "method": "Plane-wave PAW DFT in our DFT code, on a free-standing monolayer that repeats only in its plane, with no symmetry and no vibrations. r²SCAN+rVV10 made 62 rough relaxations in a cell of 48 sites at one k-point, from different sites, remade bonds, random moves and net spins, and from the lowest neutral shapes among 120 relaxations in the learned potential PET-MAD and in another. r²SCAN+rVV10 relaxed the lowest few at each charge in the main cell of 108 sites at Γ, and HSE06, which has no dispersion here, relaxed the lowest few of those, and each charge's shape at the next. r²SCAN+rVV10 also tried HSE06's lowest. rev-vdW-DF2 relaxed only r²SCAN+rVV10's lowest, or failing that HSE06's. Each of these three functionals has its own lattice, which is strained and held. Forces were brought under 0.025 eV/Å. The charges from −2 to +2 were tried. The screened hybrid is a single point on HSE06's structure. It is r²SCAN with a share of exact exchange that follows the sheet's calculated screening, from 6% at short range to 100% at long range. Spin–orbit coupling is only in the values that name it, which are single points with any moment along the normal. Each listed charge's lowest state in the main cell was tested by our DFT code's search for lower electronic states. A charged cell is corrected to a lone defect by our own form of the dielectric-slab correction (after Komsa and others, Phys. Rev. X 4, 031044), with r²SCAN+rVV10's static polarisabilities and the far atoms' potentials.", "lab_check_and_known_error": "This kind missed its lab check for levels, sites and ionisation energies, and passed it for the type of doping. The levels were measured by tunnelling in Mo and W dichalcogenides on substrates, while these sheets are free, and are themselves uncertain by 0.1 to 0.35 eV. With spin–orbit shifts added, HSE06's one-electron levels missed 21 measured depths by 0.30 eV on average (14% of the gap, against a mark of 10%), mostly by being shallower, and ordered 87% of clearly different pairs rightly. Its charge transition levels missed 12 by 0.29 eV (15%), the screened hybrid's by 0.27 (14%), and both ordered only 55% rightly. HSE06 had the measured type of doping in 24 of 26 cases, and the site, shape or spin in 10 of 14, some of them measured on thicker crystals, and two hosts' ionisation energies missed by 3% on average. Before doubtful measurements were set aside those were 25 of 29, 10 of 15 and, for three hosts, 6%. No formation energy was checked against a measurement. In r²SCAN+rVV10, and mostly in Mo and W dichalcogenides, a cell about twice as large moved formation energies and levels by 0.02 eV on average (under 1% of the mean energy or gap), though a shallow carrier's can move by 0.2. In that functional VASP repeated 49 formation energies to 0.02 eV on average (0.7% of their mean size), and 99 levels to under 0.01 eV (0.3% of the gap). In 59 cases from across this kind, a search with three times the starts found an HSE06 state that was over 0.1 eV lower (4% of a typical gap) at 10 of 195 charges, by up to 0.85 eV, though at none in a Mo or W dichalcogenide.", "definitions": "A defect counts as named while its guests stay near their sites and no other atom leaves its own by most of a bond. Other defects of the same atoms, such as swaps, weren't searched in full. Charge transition levels are thermodynamic, between the lowest shapes and spins found at each charge, and include the weakly screened energy of charging a sheet in vacuum. Of the band gaps, only the screened hybrid's and G₀W₀'s have that energy too, so a level just beyond another method's edge (a negative depth) can be inside a free sheet's gap. The screened hybrid's depths can be a few tenths of an eV too large, as its gap is mostly wider than G₀W₀'s and lacks spin–orbit coupling. A substrate or a dielectric would narrow the gap, and make donors and acceptors shallower. A carrier spreads over the cell if its mean weight on the outer half of the atoms is over 60% of that on all. A charge that is only such a carrier isn't counted, and a method that doesn't hold a charge has no value for its levels. A defect that is positive at mid-gap acts as a donor, and one that is negative as an acceptor, while a neutral one may still be a deep trap. There two charges are given where a level lies within 0.1 eV, and a neutral defect's spread carrier counts as given up. The screening length is 2π times the in-plane polarisability. One-electron levels are Kohn–Sham eigenvalues above that method's valence band, aligned by the far atoms with no charge correction. They're among the ten bands on either side of the last filled one, less those that spread over the cell. Without spin or spin–orbit coupling each holds two electrons. HSE06's solid reservoirs have r²SCAN+rVV10's cells, which are scaled to its own minimum unless they hold layers, chains or molecules. In a limit that is rich in one of the host's elements, the monolayer sets the other's, and no further compound is considered. A method in which the monolayer is unstable against its elements has no such limits. Heights count from the bent sheet, and nearest atoms are in Å from the defect's middle, with z along the normal. Moments are Hirshfeld's. A small v is a vacancy.", "notes": ["HSE06 suits metals poorly, so its formation energies that rest on metallic vanadium are less sure, though the levels don't rest on that. In HSE06, r²SCAN+rVV10 and rev-vdW-DF2 that metal has a cohesion of about 3.5, 4.9 and 5.6 eV an atom.", "At the charge +2, r²SCAN+rVV10 didn't hold a further hole at the defect.", "At the charge -2, r²SCAN+rVV10 didn't hold a further electron at the defect."], "host_values": {"lattice_constants_Å": {"HSE06": [3.285], "r²SCAN+rVV10": [3.297], "rev-vdW-DF2": [3.3]}, "bonds_in_HSE06_Å": {"W–S": [2.43]}, "band_gap_eV": {"HSE06": 1.38, "screened hybrid": 1.91, "r²SCAN+rVV10": 1.02, "rev-vdW-DF2": 1.01, "r²SCAN+rVV10 with spin–orbit coupling": 0.99}, "valence_band_from_the_vacuum_eV": {"HSE06": -5.89, "screened hybrid": -6.17, "r²SCAN+rVV10": -5.69, "rev-vdW-DF2": -5.74, "r²SCAN+rVV10 with spin–orbit coupling": -5.67}, "static_screening_length_in_r²SCAN+rVV10_Å": 41.2, "formation_energy_eV_per_formula_unit": {"HSE06": -2.58, "r²SCAN+rVV10": -2.39, "rev-vdW-DF2": -2.34}}, "formation_energy_when_neutral_eV": {"from non-magnetic bcc V and bcc W": {"HSE06": -0.26, "r²SCAN+rVV10": -0.35, "rev-vdW-DF2": -0.2}, "on the two limits": "They are lower bounds, since a guest's own compounds with the host's elements may form first, which can raise them by several eV.", "W-rich, with V from non-magnetic bcc V": {"HSE06": -0.26, "r²SCAN+rVV10": -0.35, "rev-vdW-DF2": -0.2}, "S-rich, with V from non-magnetic bcc V": {"HSE06": -2.84, "r²SCAN+rVV10": -2.74, "rev-vdW-DF2": -2.55}}, "charge_with_the_Fermi_level_at_mid_gap": {"HSE06": "0 or -1", "screened hybrid": "0 or -1", "r²SCAN+rVV10": "0 or -1", "rev-vdW-DF2": "0 or -1"}, "charges_stable_within_the_gap": {"HSE06": [0, -1], "screened hybrid": [0, -1]}, "charge_transition_levels": [{"transition": "(+1/0)", "caution": "Some of these results are doubtful; see the notes after them.", "from_the_vacuum_eV": {"HSE06": -6.27, "screened hybrid": -6.17, "rev-vdW-DF2": -6.01}, "above_the_valence_band_eV": {"HSE06": -0.39, "screened hybrid": 0.0, "rev-vdW-DF2": -0.27}, "below_the_conduction_band_eV": {"HSE06": 1.77, "screened hybrid": 1.91, "rev-vdW-DF2": 1.28}, "notes_on_the_results": {"caution": ["The defect overlaps its images, so this value depends on the cell's size. At the charge +1 the carrier is lower when spread over the cell in HSE06, where a higher state that holds it is counted."]}}, {"transition": "(0/-1)", "from_the_vacuum_eV": {"HSE06": -5.17, "screened hybrid": -5.22, "r²SCAN+rVV10": -5.16, "rev-vdW-DF2": -5.25, "r²SCAN+rVV10 with spin–orbit coupling": -5.15}, "above_the_valence_band_eV": {"HSE06": 0.72, "screened hybrid": 0.94, "r²SCAN+rVV10": 0.53, "rev-vdW-DF2": 0.49, "r²SCAN+rVV10 with spin–orbit coupling": 0.52}, "below_the_conduction_band_eV": {"HSE06": 0.66, "screened hybrid": 0.96, "r²SCAN+rVV10": 0.49, "rev-vdW-DF2": 0.52, "r²SCAN+rVV10 with spin–orbit coupling": 0.46}}], "agreement_of_the_methods": "HSE06, r²SCAN+rVV10 and rev-vdW-DF2 agree on the sign of the formation energy from the elements, and span 0.15 eV, or 43% of the largest. HSE06, screened hybrid, r²SCAN+rVV10 and rev-vdW-DF2 agree on its charge at mid-gap, though a level lies close to there. From the vacuum, the 3 functionals' (+1/0) levels span 0.26 eV, or 19% of HSE06's gap. From the vacuum, the 4 functionals' (0/-1) levels span 0.09 eV, or 7% of HSE06's gap.", "states": [{"charge": 1, "method": "HSE06", "net_spin_μB": 0, "structure": "One V lies on a site of W, with 6 S at 2.38 Å and 6 W at 3.29 Å.", "one_electron_levels_in_the_gap_eV": {"HSE06": ["0.22: empty, 53% on W, 38% on S, 9% on V"]}, "charge_correction_eV": 0.67, "nearest_atoms": ["V 0.00 0.00 0.00", "S 0.00 1.87 -1.47", "S 1.62 -0.93 -1.47", "S -1.62 -0.93 -1.48", "S 0.00 1.87 1.48", "S 1.62 -0.93 1.48", "S -1.62 -0.93 1.48", "W 1.65 -2.84 0.00", "W 3.29 -0.01 0.01", "W -1.64 2.85 0.00", "W 1.64 2.85 0.00", "W -3.29 -0.01 0.00", "W -1.65 -2.84 0.00"]}, {"charge": 0, "method": "HSE06", "net_spin_μB": 1, "structure": "One V lies on a site of W, with 6 S at 2.42 Å and 6 W at 3.30 Å.", "largest_moments_μB": ["V 1.06"], "Bader_charges_e": ["V +1.47"], "one_electron_levels_in_the_gap_eV": {"HSE06": ["1.18: up, empty, 68% on W, 21% on S, 10% on V", "0.48: down, empty, 54% on W, 37% on S, 9% on V"], "r²SCAN+rVV10 with spin–orbit coupling": ["0.20: empty"]}, "nearest_atoms": ["V 0.00 0.00 0.00", "S 0.00 1.91 1.48", "S 0.00 1.91 -1.48", "S 1.65 -0.96 -1.48", "S -1.65 -0.95 1.48", "S -1.65 -0.95 -1.48", "S 1.65 -0.96 1.48", "W 3.30 -0.02 0.00", "W 1.64 2.87 0.00", "W -1.67 -2.85 0.00", "W -1.64 2.87 0.00", "W 1.67 -2.85 0.00", "W -3.30 -0.02 0.00"]}, {"charge": -1, "method": "HSE06", "net_spin_μB": 0, "structure": "One V lies on a site of W, with 6 S at 2.38 Å and 6 W at 3.28 Å.", "Bader_charges_e": ["V +1.48"], "one_electron_levels_in_the_gap_eV": {"HSE06": ["0.12: filled, 52% on W, 38% on S, 10% on V"], "r²SCAN+rVV10 with spin–orbit coupling": ["0.13 (×2): filled"]}, "charge_correction_eV": 0.74, "nearest_atoms": ["V 0.00 0.00 0.00", "S 1.61 -0.93 -1.49", "S -1.61 -0.93 1.49", "S 0.00 1.86 1.49", "S 0.00 1.86 -1.49", "S 1.61 -0.93 1.49", "S -1.61 -0.93 -1.49", "W -1.64 2.84 0.00", "W 1.64 -2.84 0.00", "W 3.28 0.00 0.01", "W 1.64 2.84 0.00", "W -3.28 0.00 -0.01", "W -1.64 -2.84 0.00"], "next_states_found": [{"higher_by_eV": {"HSE06": 0.67}, "net_spin_μB": 2, "structure": "One V lies on a site of W, with 6 S at 2.42 Å and 6 W at 3.32 Å."}]}], "run_times": ["r²SCAN+rVV10 single point in our DFT code (48 atoms): 14 s on 4 vCPUs (AMD EPYC).", "r²SCAN+rVV10 rough relaxations of the search, up to eight in turn, in our DFT code, 15 runs (48 atoms): 56 to 2,844 s each on 4 vCPUs (AMD EPYC, Intel Xeon).", "relaxations with a learned potential, and not DFT (48 atoms): 8 s on one shared H100.", "relaxations with the learned potential PET-MAD, and not DFT (48 atoms): 197 s on 16 vCPUs (AMD EPYC).", "r²SCAN+rVV10 single point in our DFT code, 4 runs (108 atoms): 31 to 104 s each on 16 vCPUs (AMD EPYC, Intel Xeon).", "r²SCAN+rVV10 relaxation in our DFT code, 8 runs (108 atoms): 37 to 439 s each on 16 vCPUs (AMD EPYC, Intel Xeon).", "HSE06 single point in our DFT code (108 atoms): 100 s on 16 vCPUs (AMD EPYC).", "HSE06 relaxation in our DFT code, 4 runs (108 atoms): 12 to 27 s each on one H100.", "HSE06 search for a lower electronic state in our DFT code, 3 runs (108 atoms): 35 to 74 s each on one H100.", "screened hybrid single point in our DFT code (108 atoms): 735 s on 16 vCPUs (AMD EPYC).", "screened hybrid single point with a search for a lower electronic state in our DFT code, 3 runs (108 atoms): 39 to 69 s each on one H100.", "rev-vdW-DF2 single point in our DFT code (108 atoms): 43 s on 16 vCPUs (Intel Xeon).", "rev-vdW-DF2 relaxation with a search for a lower electronic state in our DFT code, 3 runs (108 atoms): 45 to 152 s each on 16 vCPUs (AMD EPYC, Intel Xeon).", "r²SCAN+rVV10 search for a lower electronic state in our DFT code, 2 runs (108 atoms): 295 to 459 s each on 16 vCPUs (AMD EPYC, Intel Xeon).", "r²SCAN+rVV10 spin–orbit single point in our DFT code (108 atoms): 14 s on one H100.", "r²SCAN+rVV10 spin–orbit single point with a search for a lower electronic state in our DFT code, 2 runs (108 atoms): 18 to 26 s each on one H100."]}